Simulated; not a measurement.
{"formula": "SrLaGa3O7", "space_group": "Cmm2", "property": "phonon spectrum", "method": {"name": "harmonic phonons by finite displacements in r²SCAN", "program": "The DFT code for the forces and phonopy 4.13 for the interpolation, with our own scripts for the force constants and sums", "known_error": "In our tests of r²SCAN on insulators without moments, the highest optical frequency at Γ, without any longitudinal shift, was typically 1.3% from the measured one (91 crystals) and the entropy at 298 K 1.2% (62), with nine in ten within about 6 and 4%, but one soft polar mode was 30% too low."}, "notes": ["The force constants are from frozen waves at 6 distinct wavevectors, on a superlattice that is at least 10 Å across.", "The LO–TO splitting is from Born charges and ε∞ found by perturbation theory with r²SCAN.", "The optical frequencies at Γ are without the shift of the longitudinal modes.", "The sums over the modes are given whether or not the crystal survives to each temperature, and leave out anharmonicity and thermal expansion.", "An instability between the calculated wavevectors could be missed, as could a weak one to a uniform strain.", "The Debye temperature is that of a Debye spectrum with the same mean frequency, and can lie far from the usual one, which rests on the sound waves.", "The dispersion's lines are in the reciprocal axes of the conventional cell, and run from Γ up to the wave that doubles the primitive cell. A point with * is interpolated, which is least sure for the lowest branches, and can make a real mode imaginary. At ζ = 0 the longitudinal modes have their shift for that direction.", "Wavevectors q are in the reciprocal axes of the conventional cell.", "The remaining notes are on the crystal's structure and ground state.", "The gap in r²SCAN is typically 20 to 30% too narrow, by our tests."], "structure": {"cell": {"a": 11.395, "b": 11.372, "c": 5.336}, "sites": [["Sr", "4e", 0, 0.1616, 0], ["La", "4d", 0.3364, 0, 0.0173], ["Ga", "4c", 0.25, 0.25, 0.51], ["Ga", "4d", 0.144, 0, 0.4751], ["Ga", "4e", 0, 0.3565, 0.5426], ["O", "2a", 0, 0, 0.3273], ["O", "2b", 0, 0.5, 0.7067], ["O", "4d", 0.1485, 0, 0.8119], ["O", "4e", 0, 0.3683, 0.205], ["O", "8f", 0.1264, 0.2918, 0.7114], ["O", "8f", 0.2158, 0.1241, 0.305]], "relaxed_in": "r²SCAN", "starting_structure": "a calculated one from the Alexandria database"}, "values": {"has_imaginary_modes": false, "highest_frequency_cm-1": 822, "optical_frequencies_at_gamma_cm-1": [59, 64, 69, 72, 104, 105, 111, 113, 115, 128, 128, 131, 136, 154, 157, 159, 160, 167, 168, 175, 178, 181, 203, 210, 210, 215, 219, 222, 228, 237, 237, 238, 245, 264, 279, 283, 287, 290, 299, 301, 308, 333, 395, 418, 419, 469, 487, 491, 495, 498, 507, 509, 515, 526, 532, 622, 642, 651, 654, 659, 660, 662, 678, 682, 726, 741, 757, 780, 810], "highest_longitudinal_frequency_at_gamma_cm-1": 822, "frequencies_at_zone_boundary_cm-1": {"q = (1/2, 1/2, 0)": [41, 42, 58, 64, 72, 78, 94, 97, 105, 106, 113, 114, 126, 128, 141, 141, 143, 144, 157, 164, 167, 169, 179, 183, 186, 192, 196, 197, 212, 215, 220, 226, 229, 234, 246, 252, 266, 271, 287, 293, 303, 308, 327, 329, 395, 399, 404, 425, 471, 489, 492, 492, 503, 504, 518, 520, 524, 528, 640, 641, 648, 654, 658, 664, 675, 684, 720, 728, 742, 753, 780, 815], "q = (1, 0, 1/2)": [52, 62, 64, 64, 78, 83, 98, 99, 102, 104, 112, 117, 126, 126, 127, 136, 138, 138, 158, 160, 165, 174, 174, 176, 178, 183, 187, 189, 199, 201, 213, 217, 219, 231, 242, 258, 274, 283, 288, 305, 311, 326, 326, 328, 350, 357, 364, 366, 477, 487, 494, 495, 501, 502, 542, 546, 555, 557, 622, 649, 652, 664, 665, 668, 676, 688, 720, 731, 737, 738, 775, 803], "q = (0, 0, 1/2)": [61, 61, 72, 78, 79, 85, 87, 88, 91, 106, 110, 123, 123, 124, 129, 130, 130, 134, 141, 158, 160, 168, 173, 178, 178, 198, 205, 208, 209, 211, 221, 224, 234, 238, 241, 266, 268, 270, 283, 286, 293, 294, 315, 345, 359, 365, 365, 372, 481, 489, 490, 504, 507, 516, 520, 523, 538, 578, 622, 649, 652, 659, 659, 664, 685, 687, 700, 732, 748, 755, 774, 803], "q = (1, 0, 0)": [64, 66, 68, 70, 74, 75, 85, 91, 97, 100, 102, 109, 120, 123, 141, 146, 148, 155, 168, 169, 171, 172, 174, 176, 183, 187, 193, 196, 198, 201, 209, 220, 238, 240, 249, 259, 261, 272, 278, 293, 305, 312, 326, 334, 394, 397, 400, 429, 474, 486, 491, 497, 501, 508, 520, 521, 524, 529, 622, 642, 652, 656, 661, 663, 677, 684, 722, 734, 748, 748, 779, 811], "q = (1/2, 1/2, 1/2)": [64, 70, 76, 80, 85, 89, 91, 96, 99, 103, 109, 111, 117, 117, 125, 125, 138, 140, 153, 153, 162, 166, 175, 179, 179, 182, 191, 201, 209, 211, 214, 216, 238, 239, 244, 248, 270, 276, 297, 300, 304, 310, 327, 337, 342, 346, 371, 378, 479, 489, 494, 495, 507, 513, 522, 523, 563, 564, 637, 640, 649, 656, 658, 675, 678, 689, 721, 725, 737, 747, 775, 803]}, "dispersion_cm-1": {"(ζ, 0, 0)": {"ζ = 0": [0, 0, 0, 59, 64, 69, 72, 104, 111, 113, 113, 125, 128, 128, 132, 136, 154, 157, 159, 160, 167, 168, 175, 179, 181, 203, 210, 210, 215, 219, 222, 228, 237, 238, 245, 262, 266, 279, 283, 290, 298, 299, 301, 333, 386, 395, 419, 437, 469, 487, 491, 495, 502, 507, 509, 523, 526, 532, 622, 642, 654, 659, 660, 662, 678, 681, 717, 726, 741, 757, 780, 822], "ζ = 1/2*": [40, 41, 50, 66, 71, 86, 91, 93, 102, 108, 110, 113, 115, 132, 134, 144, 145, 148, 161, 163, 169, 176, 177, 180, 181, 193, 195, 203, 211, 213, 220, 225, 225, 247, 247, 259, 265, 266, 278, 288, 305, 314, 320, 331, 393, 396, 408, 432, 472, 487, 490, 496, 502, 505, 517, 524, 524, 529, 622, 642, 654, 657, 661, 664, 675, 685, 718, 734, 737, 755, 779, 817], "ζ = 1": [64, 66, 68, 70, 74, 75, 85, 91, 97, 100, 102, 109, 120, 123, 141, 146, 148, 155, 168, 169, 171, 172, 174, 176, 183, 187, 193, 196, 198, 201, 209, 220, 238, 240, 249, 259, 261, 272, 278, 293, 305, 312, 326, 334, 394, 397, 400, 429, 474, 486, 491, 497, 501, 508, 520, 521, 524, 529, 622, 642, 652, 656, 661, 663, 677, 684, 722, 734, 748, 748, 779, 811]}, "(0, ζ, 0)": {"ζ = 0": [0, 0, 0, 59, 63, 69, 73, 105, 105, 113, 115, 126, 128, 130, 131, 136, 154, 157, 159, 160, 167, 169, 175, 178, 181, 203, 210, 210, 215, 222, 228, 229, 237, 237, 243, 245, 264, 283, 287, 290, 299, 300, 308, 333, 376, 400, 418, 419, 469, 488, 491, 495, 498, 507, 515, 516, 526, 532, 639, 645, 651, 654, 659, 662, 678, 682, 722, 726, 741, 757, 780, 810], "ζ = 1/2*": [35, 39, 49, 63, 73, 82, 87, 97, 100, 107, 110, 117, 118, 132, 134, 143, 147, 149, 160, 165, 170, 170, 175, 180, 181, 195, 196, 207, 208, 219, 223, 228, 229, 234, 239, 258, 259, 273, 281, 293, 305, 313, 324, 326, 386, 398, 411, 422, 471, 490, 490, 494, 501, 507, 517, 519, 525, 530, 640, 641, 651, 653, 655, 664, 678, 683, 724, 728, 744, 753, 780, 810], "ζ = 1": [64, 66, 68, 70, 74, 75, 85, 91, 97, 100, 102, 109, 120, 123, 141, 146, 148, 155, 168, 169, 171, 172, 174, 176, 183, 187, 193, 196, 198, 201, 209, 220, 238, 240, 249, 259, 261, 272, 278, 293, 305, 312, 326, 334, 394, 397, 400, 429, 474, 486, 491, 497, 501, 508, 520, 521, 524, 529, 622, 642, 652, 656, 661, 663, 677, 684, 722, 734, 748, 748, 779, 811]}, "(0, 0, ζ)": {"ζ = 0": [0, 0, 0, 59, 63, 69, 72, 104, 105, 111, 114, 115, 128, 128, 131, 136, 157, 159, 160, 165, 167, 168, 178, 180, 181, 210, 210, 215, 219, 222, 222, 237, 237, 237, 238, 247, 264, 279, 283, 287, 290, 301, 302, 308, 334, 395, 418, 420, 473, 487, 495, 497, 498, 507, 509, 515, 526, 588, 622, 642, 651, 659, 660, 662, 672, 682, 713, 741, 744, 758, 780, 810], "ζ = 1/4*": [39, 39, 59, 73, 77, 80, 84, 97, 98, 108, 111, 112, 126, 126, 129, 133, 143, 144, 152, 155, 157, 165, 173, 179, 190, 202, 208, 211, 213, 216, 221, 231, 237, 240, 240, 264, 266, 274, 281, 290, 292, 292, 306, 322, 341, 381, 395, 399, 478, 488, 492, 502, 503, 513, 514, 519, 532, 583, 622, 645, 652, 659, 660, 663, 677, 684, 708, 736, 747, 756, 777, 807], "ζ = 1/2": [61, 61, 72, 78, 79, 85, 87, 88, 91, 106, 110, 123, 123, 124, 129, 130, 130, 134, 141, 158, 160, 168, 173, 178, 178, 198, 205, 208, 209, 211, 221, 224, 234, 238, 241, 266, 268, 270, 283, 286, 293, 294, 315, 345, 359, 365, 365, 372, 481, 489, 490, 504, 507, 516, 520, 523, 538, 578, 622, 649, 652, 659, 659, 664, 685, 687, 700, 732, 748, 755, 774, 803]}}, "density_of_states": {"bin_width_cm-1": 50, "percent_of_modes": [1, 11, 13, 13, 11, 7, 6, 4, 1, 5, 7, 1, 3, 8, 5, 2, 1]}, "mean_frequency_cm-1": 336, "mean_frequency_by_element_cm-1": {"Sr": 127, "La": 125, "Ga": 256, "O": 431}, "debye_temperature_of_the_mean_frequency_K": 645, "widest_gap_cm-1": 34, "branch_groups": [{"branches": 48, "range_cm-1": [0, 437], "kinetic_energy_percent": {"O": 44, "Ga": 31, "Sr": 12, "La": 12}}, {"branches": 10, "range_cm-1": [469, 588], "kinetic_energy_percent": {"O": 82, "Ga": 18}}, {"branches": 12, "range_cm-1": [622, 758], "kinetic_energy_percent": {"O": 89, "Ga": 11}}, {"branches": 1, "range_cm-1": [774, 780], "kinetic_energy_percent": {"O": 95}}, {"branches": 1, "range_cm-1": [803, 822], "kinetic_energy_percent": {"O": 93}}], "zero_point_energy_meV_per_atom": 62.6, "vibrational_free_energy_meV_per_atom": {"50 K": 62, "100 K": 60, "200 K": 49, "298 K": 29, "600 K": -67, "1000 K": -250}, "vibrational_entropy_J_per_K_mol_atoms": {"50 K": 2.0, "100 K": 6.6, "200 K": 15.4, "298 K": 22.5, "600 K": 37.6, "1000 K": 49.7}, "isochoric_heat_capacity_J_per_K_mol_atoms": {"50 K": 4.1, "100 K": 9.5, "200 K": 16.0, "298 K": 19.4, "600 K": 23.2, "1000 K": 24.3}, "isochoric_specific_heat_at_298_K_J_per_g_K": 0.426, "mean_on_site_force_constant_N_per_m": {"Sr": 101, "La": 168, "Ga": 395, "O": 219}, "rms_displacement_along_one_axis_at_298_K_Å": {"Sr": 0.094, "La": 0.083, "Ga": 0.075, "O": 0.102}, "rms_displacement_along_one_axis_at_0_K_Å": {"Sr": 0.043, "La": 0.035, "Ga": 0.038, "O": 0.06}, "rms_displacement_by_axis_at_298_K_Å": {"Sr": {"a": 0.112, "b": 0.079, "c": 0.089}, "La": {"a": 0.069, "b": 0.097, "c": 0.081}, "Ga": {"a": 0.075, "b": 0.076, "c": 0.074}, "O": {"a": 0.107, "b": 0.111, "c": 0.088}}}, "ground_state": {"method": "r²SCAN", "program": "dft", "energy_above_hull_meV_per_atom": 0, "magnetic_order": "none"}, "notes_on_the_results": {"notes": ["The zone's boundary is listed only where a wave doubles the cell. The softest mode there has 33% of its kinetic energy on La, 28% on O, 24% on Ga and 15% on Sr. O moves furthest."]}, "run_times": {"this_property": ["r²SCAN single point, 43 runs (24 atoms, 32 k-points): 22 to 65 s each on 4 vCPUs, summing to 28 min.", "r²SCAN single point, 137 runs (48 atoms, 16 k-points): 11 to 27 s each on 16 vCPUs (AMD EPYC), summing to 41 min.", "r²SCAN DFPT permittivity and Born charges with their ground state (24 atoms, 24 k-points, further k-points of its own for the field's response): 27 s on 16 vCPUs (AMD EPYC).", "phonopy, phonon spectrum and thermal properties from given force constants (24 atoms): 5 s on 4 vCPUs (AMD EPYC).", "phonopy, phonon density of states from given force constants (24 atoms): 3 s on 4 vCPUs (AMD EPYC).", "phonopy, phonon dispersion from given force constants (24 atoms): 2 s on 4 vCPUs (AMD EPYC).", "Together these used 13 vCPU-hours."]}}